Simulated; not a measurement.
{"what": "Modifying a surface, as before an etch: O replaced by 2 F, on a rearranged form of bare β-Ga₂O₃(010)", "coverage": "4 exchanges in the cell, which is 2.9 per nm², or 2 for each (1×1) cell of the unreconstructed face", "series": "The coverage changes, through 1, 4, 7, 10 and 14 in the cell.", "method": "Plane-wave PAW DFT in our DFT code, with a smooth cutoff centred on 570 eV, a Γ-centred 2×2 mesh, a dipole correction, and Gaussian smearing of 0.02 eV, extrapolated to zero. Slabs and gases were relaxed in r²SCAN+rVV10. RPBE, rev-vdW-DF2 and HSE06 are single points on the r²SCAN+rVV10 structures and lattice, and of those only rev-vdW-DF2 has dispersion. The cell keeps the untreated lattice, so a modified layer can be strained. Energies have no zero-point, thermal or spin–orbit terms, and none is a barrier. Each slab's energy had a search for lower electronic states, spin-polarised ones included (a lighter one in HSE06). Each gas is the lowest of a few shapes, in each functional's own lowest spin, which needn't be the measured ground state.", "starting_surface": "Ga₄₈O₇₂, over 137.4 Å². The slab was cut from the bulk crystal, with 6 planes, of which the lowest 2 are held. Its back is bare and relaxed. All that, and any count in its name, describes the surface as it was first made. A further search with nothing added, on learned potentials and then in DFT, found a rearranged form, which is the start here. Its energy against the first, in eV a cell, is -1.19 in r²SCAN+rVV10, -2.11 in RPBE and -1.30 in rev-vdW-DF2. Back bonds broken: 10 Ga–O. New ones: 14 Ga–O. Atoms other than H, N, O, S and halogens that lie over 1.2 Å from the first places that they best match: 4 Ga (up to 4.7 Å). Its top, from which heights count, lies 1.4 Å above the first form's. A real surface needn't have this form.", "search": "Basin hopping with short anneals, on the learned potentials PET-MAD-XS and PET-MAD-S (1.6), which have no spin, tried 11,322 structures, with the added atoms on the surface, in its bonds and beneath it. From the lowest, 200 more were tried on another learned potential. The lowest from a search that began on the surface as it was first made was a start and a candidate too. The lowest structures at a neighbouring coverage (after a further search) and with other added elements were also tried here, first on a learned potential. The surface's own atoms could move, but none was added or lost beyond the exchange, which fixes only the net composition. A structure didn't count if a molecule had come off, if two like added atoms had bonded, if one lay among the held atoms, or if it stood over 6 Å above the starting top. DFT calculated 19 of them and relaxed 5, with PET-MAD-S choosing the optimiser's steps. The lowest in this cell needn't be the real surface's form, nor one that it can reach.", "known_errors": "This surface's values haven't been checked against measurements. On elemental metals, r²SCAN+rVV10 overbound 14 measured adatoms by a mean 12% of their bonds (0.41 eV), and RPBE erred by 5%. Against nine measured enthalpies of reactions among main-group gases, the bare electronic energies were off by a mean 2% (0.16 eV) in r²SCAN+rVV10, 8% in RPBE, 5% in rev-vdW-DF2 and 2% in HSE06. Against four of tungsten's fluorides, which also lack spin–orbit coupling, r²SCAN+rVV10 overbound by a mean 7% (0.9 eV). Removal energies haven't been checked against measurements, and aren't etch rates. They can jump by several eV between coverages, with how well the hole heals. Of about 1,600 whose remaining atoms another calculation also reached, a fifth were over 10% lower with the rest in its lowest known form. RPBE's removal energies can be far below the others'. In one test each on Si, TiN and HfO₂, relaxing the slabs in RPBE at its own volume raised them by 1, 5 and 19% (up to 0.65 eV), which closed under a fifth of that difference. A second search, twice as hard and from another seed, ended over 0.05 eV a cell above or below the first in 3 of 78 plain overlayers, and in 33 of 76 rebuilt layers. Those 33 differed by a median 3% of the mean reaction energy (0.04 eV), and four by over 10%. On the same structures and one k-point, VASP differed from our DFT code by a mean 0.7% in both 173 reaction energies (0.01 eV) and 100 removal energies (0.03 eV). Lower structures can still have been missed. A rebuilt layer's shift of levels depends on the structure that its search ended in, which all the methods share. In 76 such layers a second search moved it by a mean 22% (0.24 eV) in r²SCAN+rVV10, and by up to 2 eV, with a change of sign. It moved 78 plain overlayers' shifts by a mean 4%, and seven of those by 0.05 to 0.5 eV.", "lowest_structure_in_r²SCAN+rVV10": "Back bonds broken in the cell, besides those of the atoms that were exchanged: 18. Added atoms that lie beneath a neighbour: 0. Atoms other than H, N, O, S and halogens that lie over 1.2 Å from the starting places that they best match: 10 Ga (up to 5.0 Å). With so many moved, another matching of the atoms could give far fewer broken and new bonds. New bonds among the surface's own atoms: 22 Ga–O. These changes count from the rearranged start. Of the back bonds of the surface as it was first made it breaks fewer (12), so some may only undo that rearrangement.", "reaction_energies_eV (negative is downhill)": [{"reaction": "O(surface) + 2 HF(g) → 2 F(surface) + H₂O(g)", "mean_from_the_starting_surface": {"r²SCAN+rVV10": -2.51, "RPBE": -1.1, "rev-vdW-DF2": -1.87, "HSE06": -1.95}, "methods_on_its_sign": "they agree", "mean_from_1_to_4_in_the_cell": {"r²SCAN+rVV10": -2.51, "RPBE": -0.92, "rev-vdW-DF2": -1.82, "HSE06": -1.86}}, {"reaction": "O(surface) + F₂(g) → 2 F(surface) + 1/2 O₂(g)", "mean_from_the_starting_surface": {"r²SCAN+rVV10": -5.65, "RPBE": -4.13, "rev-vdW-DF2": -4.87, "HSE06": -5.15}, "methods_on_its_sign": "they agree"}], "taking_off_an_atom": {"about": "The energy to take one atom of the surface into the gas, alone or with ligands from within 5 Å. PET-MAD-S ranked up to 12 unlike atoms that have enough within that reach, mostly with only their own and the nearest others, and DFT relaxed what the easiest of those left behind. That had no further search, so each value is an upper bound on its reaction's energy in this cell. A lone atom was taken from a modified site. Bonds and moves are net changes, since a like atom can drop into the hole. Only these products were tried.", "from_this_surface": [{"leaves_as": "GaF₃(g)", "its_unpaired_electrons_in_r²SCAN+rVV10": 0, "energy_eV": {"r²SCAN+rVV10": 6.82, "RPBE": 3.94, "rev-vdW-DF2": 5.6, "HSE06": 5.7}, "methods_on_the_sign": "they agree", "bonds_cut": {"Ga–O": 4, "Ga–F": 4}, "its_ligands": "It had 2 of its 3 ligands, and took 1 from other atoms.", "atoms_tried": 6, "largest_move_of_the_rest_Å": 0.41}]}, "the_modified_layer": {"about": "All in r²SCAN+rVV10, as means over each group. For the surface's own atoms, two numbers are the values before and after the modification. Bonds are judged by distance. A back bond joins two of the starting surface's atoms, other than H and terminal groups, and counts as broken once it's 25% longer or another atom has gone into it. ICOHP (more negative for a stronger covalent bond, and not a bond energy) and the bond order ICOBI come from our DFT code's own, still provisional projection, and compare only between bonds of the same elements. Bader's charges are left out where their basins are in doubt. Löwdin's depend on the projection, and show only trends.", "added_atoms": [{"atoms": "8 F, bonded to 2 Ga", "height_over_those_Å": 1.26, "Bader_charge_e": -0.76, "Löwdin_charge_e": -0.44, "F–Ga": {"length_Å": 1.924, "ICOHP_eV": -4.49, "ICOBI": 0.38}}], "lowest_and_highest_added_atom_over_the_starting_top_Å": [-1.74, -0.29], "mean_distance_to_the_nearest_like_added_atom_Å": {"F": 2.9}, "the_surface's_atoms": [{"atoms": "8 Ga, bonded to 2 F of the added atoms", "rise_Å": -0.33, "Bader_charge_e": [1.93, 2.08], "change_of_Löwdin_charge_e": 0.05, "back_bonds_an_atom": {"before": 4.0, "kept": 2.0, "broken": 1.5, "lost_in_the_exchange": 0.5, "new": {"O": 2.0}}, "kept_back_bonds": {"to": "O", "length_Å": [1.881, 1.947], "ICOHP_eV": [-5.5, -4.71], "ICOBI": [0.589, 0.452]}}], "broken_back_bonds_in_the_cell": 18}, "levels_eV": {"about": "The edges are the highest filled and lowest empty levels on the mesh, from the vacuum over the top face. The whole slab's are often states of its untreated back, so the upper half's take only levels with a third or more of their weight above about the starting slab's middle, and can jump by 1 eV or more as a level crosses that share. They are a thin slab's, which may be surface states, and aren't the bulk's ionisation energy or electron affinity.", "edges": {"r²SCAN+rVV10": {"before": {"whole_slab": [-7.34, -5.38], "upper_half": [-7.34, -4.66]}, "after": {"whole_slab": [-6.61, -4.55], "upper_half": [-7.4, -4.55]}}, "HSE06": {"before": {"whole_slab": [-8.12, -5.04], "upper_half": [-8.12, -4.31]}, "after": {"whole_slab": [-7.42, -4.17], "upper_half": [-8.23, -4.17]}}}, "rise_of_the_vacuum_level_over_the_held_atoms'_potential": {"r²SCAN+rVV10": -0.91, "RPBE": -0.86, "rev-vdW-DF2": -0.83, "HSE06": -0.95}}, "other_structures": {"others_that_r²SCAN+rVV10_relaxed_to_within_0.01_to_0.2_eV_a_cell": 0, "some_with_other_sites_or_bonds (which needn't be the next lowest)": [{"r²SCAN+rVV10_energy_above_this_one_eV_a_cell": 1.38, "added_atoms": "4 F bonded to 1 Ga; 4 F bonded to 2 Ga. Broken bonds of the surface's own: 0."}]}, "structure": {"about": "Relaxed in r²SCAN+rVV10, in Cartesian Å, and without its 60 deepest atoms.", "cell": [[11.595, 0.0, 0.0], [-2.913, 11.854, 0.0], [0.0, 0.0, 27.0]], "added": ["F 10.14 0.07 10.87", "F -1.47 11.79 10.87", "F 4.34 0.07 10.87", "F 4.33 11.79 10.87", "F -0.02 5.85 9.41", "F 5.78 5.85 9.41", "F 8.69 6.01 9.41", "F 2.89 6.01 9.41"], "others": ["Ga 11.59 0.00 9.63", "Ga 5.79 0.00 9.63", "Ga 8.69 0.00 9.61", "Ga 2.89 0.00 9.61", "O 8.65 9.90 9.55", "O 2.85 9.90 9.55", "O 5.81 1.96 9.55", "O 0.02 1.96 9.55", "O 5.90 9.93 9.52", "O 0.10 9.93 9.52", "O 8.57 1.93 9.52", "O 2.77 1.93 9.52", "Ga 4.28 2.80 9.21", "Ga 10.08 2.80 9.21", "Ga 4.39 9.06 9.21", "Ga -1.41 9.06 9.21", "O 1.44 0.06 8.25", "O 7.22 11.80 8.25", "O 1.43 11.80 8.25", "O 7.24 0.06 8.25", "Ga 1.34 2.23 8.20", "Ga 7.14 2.23 8.20", "Ga 1.53 9.63 8.20", "Ga 7.32 9.63 8.20", "Ga 10.13 5.93 8.14", "Ga 4.33 5.93 8.14", "Ga 1.44 5.93 8.13", "Ga 7.23 5.93 8.13", "O -1.44 7.79 7.98", "O 4.36 7.79 7.98", "O 10.11 4.07 7.98", "O 4.31 4.07 7.98", "O 7.40 4.04 7.91", "O 1.60 4.04 7.91", "O 7.07 7.82 7.91", "O 1.27 7.82 7.91", "O 2.89 5.91 6.72", "O -0.02 5.95 6.72", "O 8.69 5.91 6.72", "O 5.78 5.95 6.72", "O 0.12 1.92 6.70", "O 2.75 9.94 6.70", "O 5.92 1.92 6.70", "O 8.55 9.94 6.70", "Ga 10.15 0.96 6.66", "Ga 4.35 0.96 6.66", "Ga -1.48 10.90 6.66", "Ga 4.31 10.90 6.66", "O 5.87 9.85 6.64", "O 0.08 9.85 6.64", "O 8.59 2.01 6.64", "O 2.79 2.01 6.64", "Ga 5.71 7.90 6.53", "Ga -0.09 7.90 6.53", "Ga 2.96 3.96 6.53", "Ga 8.76 3.96 6.53"]}, "beyond_DFT": {"method": "The RPA is exact exchange and the random-phase approximation's correlation on PBEsol's orbitals, in our DFT code, as single points without spin on the r²SCAN+rVV10 structures, and rSE adds renormalised single excitations. The slabs have one shifted k-point, or 2×2 where that needed a large correction, and 10 Å or more of vacuum, and the response a cutoff of 200 eV, with our DFT code's own corrections for the mesh and that cutoff. A 2×2 mesh moved three such energies by at most 2%, and six with large corrections by 1 to 22% (about 0.02 eV at most). 400 eV moved three on Si(100) by about 1%. These values haven't been checked against measurements.", "k_mesh": "1×1", "reaction": "O(surface) + 2 HF(g) → 2 F(surface) + H₂O(g)", "mean_from_the_starting_surface_eV": {"RPA": -2.15, "RPA+rSE": -2.4}}, "run_times": ["r²SCAN+rVV10 relaxation of the starting surface in our DFT code, with other functionals' single points, 2 runs (120 atoms): 892 to 924 s each on 16 vCPUs (AMD EPYC, Intel Xeon 6975P-C).", "r²SCAN+rVV10 relaxations of a gas in our DFT code, with other functionals' single points, 5 runs (2 to 4 atoms): 88 to 1,851 s each on 8 vCPUs (AMD EPYC, Intel Xeon).", "relaxations with the treatment undone, on the learned potential PET-MAD-S (1.6): 115 s on 16 vCPUs (AMD EPYC 9755).", "HSE06 single points in our DFT code, from r²SCAN+rVV10's states, 2 runs (120 atoms): 2,570 to 3,139 s each on 32 vCPUs (AMD EPYC 9755, Intel Xeon).", "basin hopping on the learned potentials PET-MAD-XS and PET-MAD-S (1.6), 3 runs (124 atoms): 2,090 to 3,676 s each on 16 vCPUs (AMD EPYC, Intel Xeon).", "random changes to structures, with no calculation: 9 s on 4 vCPUs (Intel Xeon).", "relaxations with a learned potential, and not DFT, 2 runs (124 atoms): 1 to 20 s each on one shared H100.", "r²SCAN+rVV10 relaxations of a coverage's candidates in our DFT code, with other functionals' single points (124 atoms): 2,895 s on 16 vCPUs (Intel Xeon).", "r²SCAN+rVV10 relaxations of the surfaces that products leave behind, in our DFT code, with other functionals' single points (120 atoms): 1,019 s on 16 vCPUs (Intel Xeon 6975P-C).", "the RPA on PBEsol's orbitals, in our DFT code, 3 runs (3 to 124 atoms): 14 to 57 s each on one H100.", "the RPA on PBEsol's orbitals, in our DFT code (2 atoms): 10 s on one H200."]}